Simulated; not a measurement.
{"formula": "Cu2CdGeSe3S", "space_group": "Cm", "property": "band gap under pressure", "method": {"name": "r²SCAN, from cells of slightly less and more volume with the shape and atoms relaxed, at 0 K", "program": "dft", "known_error": "In our tests of r²SCAN on nine mostly stiff crystals without moments, the gap's dE/d ln V was on average 1.0 eV from the measured one and its dE/dP 7 meV per GPa, though a soft crystal's error per GPa can be many times that."}, "notes": ["The remaining notes are on the crystal's structure and ground state.", "r²SCAN puts Cu's and Ag's filled d levels too high, so such a compound's gap is typically 0.6 to 1.1 eV too narrow, and can close."], "values": {"gap_slope_with_pressure_meV_per_GPa": 48.6, "gap_slope_with_log_volume_eV": -3.25, "least_direct_gap_slope_with_log_volume_eV": -3.25, "hydrostatic_bulk_modulus_GPa": 66.9}, "structure": {"cell": {"a": 8.055, "b": 8.073, "c": 6.76, "beta": 126.05}, "sites": [["Cu", "4b", 0, 0.2357, 0], ["Cd", "2a", 0.487, 0, 0.4784], ["Ge", "2a", 0.9992, 0, 0.4829], ["Se", "2a", 0.6307, 0, 0.2104], ["Se", "4b", 0.1312, 0.2314, 0.7571], ["S", "2a", 0.093, 0, 0.224]], "relaxed_in": "r²SCAN", "starting_structure": "a calculated one from the Open Quantum Materials Database"}, "ground_state": {"method": "r²SCAN", "program": "dft", "energy_above_hull_meV_per_atom": 9, "band_gap_eV": 0.3, "magnetic_order": "none"}, "notes_on_the_results": {"notes": ["With 1% less and more volume (steps of 0.01 in ln V), and the shape and atoms relaxed, the pressure changes by +0.68 and −0.65 GPa, which is a bulk modulus of 66.9 GPa. Each 1% of volume changes a by 0.31%, b by 0.29% and c by 0.36%, and the angles too.", "The r²SCAN gap changes by +33 meV when squeezed and by −32 meV when stretched, so dE/d ln V is −3.25 eV and dE/dP is 48.6 meV per GPa.", "The gap stays direct, so the least direct gap has nearly the same slope."]}, "run_times": {"this_property": ["r²SCAN relaxation in a fixed cell, 7 runs (8 atoms, 245 k-points): from 20 s (1 step) to 68 s (6 steps) on 16 vCPUs (AMD EPYC), summing to 5.2 min.", "r²SCAN single point with band energies, 3 runs (8 atoms, 128 k-points, bands at 73 k-points): 36 to 43 s each on 4 vCPUs (AMD EPYC), summing to 2.0 min.", "Together these used 90 vCPU-minutes."]}}